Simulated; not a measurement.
{"formula": "Rb3Pa2O5F2", "space_group": "I4/mmm", "property": "band gap", "method": {"name": "HSE06, without phonons or spin–orbit coupling", "program": "The DFT code, with its own PAW data", "known_error": "We have no test on such magnets, and in our tests on four magnetic dioxides of actinides HSE06 missed the measured gap by 0.3 eV on average."}, "notes": ["HSE06 with spin–orbit coupling isn't set up here for magnets.", "Spin–orbit coupling, which is left out, splits a partly filled f shell, and may change this gap markedly.", "The remaining notes are on the crystal's structure and ground state.", "Few compounds of Pa have been made, so a missing competing phase is likelier than usual.", "A partly filled 5f shell has several states in r²SCAN, and a calculation can end in one that is up to 0.1 eV per atom above the lowest, with another gap and another ranking of the magnetic orders.", "r²SCAN can give a metal moments that are too large, or that the real one lacks, and can choose the wrong order."], "caution": "The crystal's structure or ground state is in some doubt; see the notes after the results.", "values": {"band_gap_eV": 0.13, "gap_type": null, "least_direct_gap_eV": null, "band_gap_with_spin_orbit_eV": null, "sizes_of_the_largest_moments_within_atomic_spheres_μB": {"Pa": 0.42}}, "structure": {"cell": {"a": 4.394, "c": 23.555}, "sites": [["Rb", "2a", 0, 0, 0], ["Rb", "4e", 0, 0, 0.1875], ["Pa", "4e", 0, 0, 0.4067], ["O", "2b", 0, 0, 0.5], ["O", "8g", 0, 0.5, 0.0992], ["F", "4e", 0, 0, 0.3065]], "relaxed_in": "r²SCAN", "starting_structure": "a calculated one from the Alexandria database"}, "ground_state": {"method": "r²SCAN", "program": "dft", "energy_above_hull_meV_per_atom": 45, "band_gap_eV": 0.0, "band_gap_with_spin_orbit_eV": 0.0, "magnetic_order": "ferromagnetic", "kind_of_order_is_decided_in_this_method": false}, "notes_on_the_results": {"notes": ["By itself the majority spin has a gap of 0.13 eV, and the minority spin one of 5.04.", "The band edges were sought over the whole zone, but the least direct gap wasn't.", "HSE06's state is the lowest that the DFT code found in a search among other orbitals, spin states and valences, in the ground state's cell and magnetic order.", "It lies 0.6 meV per atom below the state that HSE06 reaches without a search, which has no gap.", "So the result hangs on a very small difference in energy.", "The search can miss a lower state, and doesn't try orders of the charges or orbitals that need a larger cell.", "The gap is from a k-mesh of 72 points, and changes by under 1% on one of 192.", "The remaining notes are on the crystal's structure and ground state.", "The ground state's moments on protactinium are the spins alone, without the orbital moments that spin–orbit coupling brings. The real moments on protactinium, and their order, may be quite different, or they may vanish.", "The magnetic order is undecided, since the lowest states are too close to rank with confidence.", "r²SCAN puts the filled 5f levels of protactinium too high and the empty ones too low, which can close a gap, and then makes its magnetic order unreliable. Such salts are usually insulators, so the real crystal may well have a gap."]}, "run_times": {"this_property": ["HSE06 single point (12 atoms, 72 k-points, spin-polarised): 50 s on 16 vCPUs (Intel Xeon).", "HSE06 search for a lower state of the electrons (12 atoms, 72 k-points, spin-polarised): 25 min on 16 vCPUs (Intel Xeon).", "HSE06 single point with a search for the band edges (12 atoms, 72 k-points, spin-polarised): 39 s on 16 vCPUs (Intel Xeon).", "HSE06 single point with a search for the band edges, on a denser k-mesh (12 atoms, 192 k-points, spin-polarised): 1.8 min on 16 vCPUs (Intel Xeon).", "Together these used 7.6 vCPU-hours."]}}